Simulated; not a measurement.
{"formula": "Rh2CuGa", "space_group": "Fm-3m", "property": "surface energy and work function", "of": {"face": "(1 1 0)", "termination": "Rh2CuGa, with Rh2CuGa at 2.10 Å beneath it as cut"}, "method": {"name": "r²SCAN on a slab", "program": "dft", "known_error": "In our r²SCAN tests, work functions were 0.2 eV too low on average and up to 0.7 (37 faces of 16 crystals), and five elements' mean surface energies within 21% of measurement; compounds' are untested."}, "notes": ["The surface stress is rough: in our test on one face of a metal, it went from 0.8 to 1.9 N/m with the mesh and the thickness.", "The cut breaks 16.1 Cu–Ga (2.97 Å), 16.1 Rh–Cu (2.57 Å), 16.1 Rh–Ga (2.57 Å) and 16.1 Rh–Rh (2.97 Å) bonds per nm², for the two new faces together.", "The slab is bare and stoichiometric. A learned potential (PET-OMat) chose its cut and starting positions, from which r²SCAN relaxed it. A reconstruction may have been missed, and no other thickness was tried."], "structure": {"cell": {"a": 5.936}, "sites": [["Rh", "8c", 0.25, 0.25, 0.25], ["Cu", "4a", 0, 0, 0], ["Ga", "4b", 0.5, 0.5, 0.5]], "relaxed_in": "r²SCAN", "starting_structure": "a calculated one from the Materials Project", "slab": {"atoms": 28, "thickness_A": 14.7, "surface_cell": {"a": 4.2, "b": 5.94, "gamma": 90.0}}}, "values": {"surface_energy_J_per_m2": 1.93, "work_function_eV": 4.91, "tensile_surface_stress_averaged_over_directions_N_per_m": 2.8, "outer_atoms_move_out_from_slab_middle_A": {"Rh": -0.09, "Cu": 0.08, "Ga": 0.01}}, "ground_state": {"method": "r²SCAN", "program": "dft", "energy_above_hull_meV_per_atom": 18, "magnetic_order": "none"}, "run_times": {"this_property": ["The learned potential PET-OMat, first guess at the structure, which DFT may not use (4 atoms): 7 s on 4 vCPUs (AMD EPYC).", "The learned potential PET-OMat, screening and relaxations of candidate slabs, 3 runs (at most 112 atoms): from 27 s (1 face) to 51 s (7 faces) on 16 vCPUs, summing to 1.9 min.", "r²SCAN relaxation in a fixed cell, 5 runs (cell with vacuum): from 13 s (20 atoms, 81 k-points, 5 steps) to 1.9 min (40 atoms, 45 k-points, 5 steps) on 16 vCPUs, summing to 4.2 min.", "r²SCAN single point, 6 runs: from 34 s (20 atoms, 169 k-points, cell with vacuum) to 3.9 min (40 atoms, 104 k-points, cell with vacuum) on 16 vCPUs (Intel Xeon), summing to 8.3 min.", "r²SCAN single point, 3 runs (4 atoms): from 50 s (3,211 k-points) to 1.8 min (4,030 k-points) on 4 vCPUs (Intel Xeon), summing to 4.0 min.", "Together these used 4.1 vCPU-hours.", "These runs were for 5 cuts of its faces together."]}}